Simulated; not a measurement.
{"formula": "CdHPO3", "space_group": "R-3", "property": "elastic stiffness", "method": {"name": "r²SCAN, from the stresses under strains of about 1% with the atoms relaxed, at 0 K", "program": "dft", "known_error": "In our tests of r²SCAN on semiconductors and insulators without moments, the bulk modulus was typically 6% from the measured one (167 crystals), and the shear modulus 4%, mostly too high (57)."}, "notes": ["The constants are the independent ones, in Voigt's notation, with x along a and y in the plane of a and b.", "The first three moduli are a polycrystal's, as Hill's means of Reuss's and Voigt's bounds, and they give the sound speeds and the Debye temperature. The hydrostatic bulk modulus is a single crystal's, in the limit of zero pressure. The minimum conductivity is Cahill's estimate of what vibrations alone would carry in the same solid fully disordered, at high temperature, and isn't the crystal's.", "An elastically stable crystal can still have unstable vibrations.", "The remaining notes are on the crystal's structure and ground state.", "The gap in r²SCAN is typically 20 to 30% too narrow, by our tests."], "values": {"bulk_modulus_GPa": 67.4, "shear_modulus_GPa": 24.1, "young_modulus_GPa": 64.6, "poisson_ratio": 0.34, "elastically_stable": true, "elastic_constants_GPa": {"C11": 99.5, "C12": 52.9, "C13": 51.2, "C33": 97.2, "C44": 28.5, "C14": -8.9, "C15": 1.6}, "density_g_per_cm3": 4.29, "hydrostatic_bulk_modulus_GPa": 67.4, "bulk_modulus_bounds_GPa": [67.4, 67.4], "shear_modulus_bounds_GPa": [22.7, 25.5], "universal_anisotropy_index": 0.6, "bulk_over_shear_modulus": 2.8, "young_moduli_along_x_y_z_GPa": [57.8, 57.8, 62.8], "linear_compressibilities_along_x_y_z_per_TPa": [4.81, 4.81, 5.22], "longitudinal_sound_speed_km_per_s": 4.81, "transverse_sound_speed_km_per_s": 2.37, "mean_sound_speed_km_per_s": 2.66, "debye_temperature_K": 342, "minimum_lattice_thermal_conductivity_W_per_m_K": 0.99}, "structure": {"cell": {"a": 13.575, "c": 8.393}, "sites": [["Cd", "18f", 0.0488, 0.271, 0.0937], ["H", "18f", 0.022, 0.9092, 0.3839], ["P", "18f", 0.0218, 0.1876, 0.7133], ["O", "18f", 0.0123, 0.732, 0.3636], ["O", "18f", 0.0322, 0.8527, 0.1221], ["O", "18f", 0.0888, 0.8488, 0.7203]], "relaxed_in": "r²SCAN", "starting_structure": "a measured one from the Crystallography Open Database"}, "ground_state": {"method": "r²SCAN", "program": "dft", "energy_above_hull_meV_per_atom": 0, "magnetic_order": "none"}, "run_times": {"this_property": ["r²SCAN relaxation in a fixed cell for the elastic constants, 5 runs (36 atoms, 54 k-points): from 9 s (2 steps) to 49 s (5 steps) on 16 vCPUs (AMD EPYC), summing to 2.9 min."]}}